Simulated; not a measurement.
{"formula": "NaTcRhP2", "space_group": "I-4m2", "property": "plasma frequency and Fermi velocity", "method": {"name": "r²SCAN", "program": "The DFT code and BoltzTraP2 26.3.1", "known_error": "In our tests on 28 metals, its plasma frequencies missed the measured ones by 13% in the median and were mostly too high, most of all in the magnets Fe and FeSn, at 1.7 and 2.6 times the measured."}, "notes": ["BoltzTraP2 interpolated the bands from 264 irreducible k-points. The sums over the Fermi surface are at 300 K, without spin–orbit coupling. The plasma frequency is Drude's, unscreened. All electrons are taken to have one mean free path λ, which isn't calculated. Correlations that make electrons heavier are left out."], "values": {"plasma_frequency_eV": 3.45, "rms_fermi_velocity_1e5_m_per_s": 3.62, "resistivity_times_mean_free_path_1e-16_ohm_m2": 16.3, "lowest_plasma_frequency_eV": 3.43, "highest_plasma_frequency_eV": 3.46, "resistivity_times_mean_free_path_along_best_axis_1e-16_ohm_m2": 16.1, "resistivity_times_mean_free_path_along_worst_axis_1e-16_ohm_m2": 16.6}, "structure": {"cell": {"a": 4.052, "c": 9.553}, "sites": [["Na", "2a", 0, 0, 0], ["Tc", "2c", 0, 0.5, 0.25], ["Rh", "2d", 0, 0.5, 0.75], ["P", "4e", 0, 0, 0.3713]], "relaxed_in": "r²SCAN", "starting_structure": "a calculated one from the Alexandria database"}, "ground_state": {"method": "r²SCAN", "program": "dft", "energy_above_hull_meV_per_atom": 0, "magnetic_order": "none"}, "notes_on_the_results": {"notes": ["The plasma frequency is 3.46 eV in the ab plane and 3.43 along c, with a root mean square of 3.45. On their own k-mesh, these sums have 0.55 states per eV and atom at the Fermi level.", "The resistivity times λ is 16.1 × 10⁻¹⁶ Ω m² in the ab plane and 16.6 along c, with a harmonic mean of 16.3."]}, "run_times": {"this_property": ["r²SCAN single point with band energies, 3 runs (5 atoms, 576 k-points): from 20 s (bands at 100 k-points) to 33 s (bands at 320 k-points) on 4 vCPUs (Intel Xeon), summing to 80 s.", "BoltzTraP2, band interpolation and Boltzmann transport, 2 runs (5 atoms, 4 bands): 5 s (264 irreducible k-points) and 6 s (100 irreducible k-points) on 4 vCPUs (AMD EPYC).", "Together these used 6.1 vCPU-minutes."]}}